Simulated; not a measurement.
{"formula": "Lu2Si2O7", "space_group": "P2_1/c", "property": "electronic permittivity and Born charges", "method": {"name": "HSE06 perturbation theory, with the ions held, on the structure from r²SCAN", "program": "dft", "known_error": "In our tests of HSE06 on 19 crystals without moments, the electronic permittivity was typically 2% from the measured one, and at worst 35% too low."}, "notes": ["The indices and the reflectance, at normal incidence, hold well below the gap and above the vibrations, and the polarisability is by Clausius and Mossotti's relation. A single permittivity is a mean over directions, and the single index and the reflectance follow from the mean electronic permittivity. The principal indices are listed lowest first, and the birefringence is their spread.", "Tensors have x along a and y in the plane of a and b, and a Born tensor is that of the atom at its site's listed position, with a row for each direction of the field. An element's sites are numbered in the structure's order.", "The structure's stability wasn't tested in HSE06.", "The remaining notes are on the crystal's structure and ground state.", "The gap in r²SCAN is typically 20 to 30% too narrow, by our tests."], "values": {"electronic_permittivity": 3.01, "refractive_index": 1.74, "principal_refractive_indices": [1.708, 1.746, 1.754], "birefringence": 0.045, "reflectance_below_the_gap": 0.072, "electronic_polarisability_Å3_per_formula_unit": 13.1, "electronic_permittivity_tensor": [[2.92, 0, 0.01], [0, 3.07, 0], [0.01, 0, 3.05]], "born_charges_e": [{"site": "Lu", "mean": 3.66, "tensor": [[3.28, -0.07, 0.03], [-0.09, 3.9, 0.13], [0.01, 0.06, 3.8]]}, {"site": "Si", "mean": 3.46, "tensor": [[3.59, 0, -0.03], [0.13, 3.41, 0.03], [0.01, -0.08, 3.38]]}, {"site": "O1", "mean": -1.96, "tensor": [[-1.72, 0.63, 0.51], [0.74, -2.41, -0.76], [0.52, -0.76, -1.76]]}, {"site": "O2", "mean": -2.04, "tensor": [[-2.22, -0.61, -0.37], [-0.59, -1.85, 0.12], [-0.39, 0.18, -2.04]]}, {"site": "O3", "mean": -2.04, "tensor": [[-1.9, 0.19, 0.6], [0.12, -2.35, -0.17], [0.62, -0.24, -1.88]]}, {"site": "O4", "mean": -2.06, "tensor": [[-1.89, -0.43, -0.49], [-0.53, -1.91, -0.11], [-0.51, -0.02, -2.37]]}]}, "measured": ["Measured on Lu2Si2O7 (C2/m): refractive index 1.74 (Ce-doped)."], "structure": {"cell": {"a": 4.703, "b": 10.629, "c": 5.492, "beta": 96.25}, "sites": [["Lu", "4e", 0.3912, 0.1512, 0.5925], ["Si", "4e", 0.1396, 0.613, 0.3534], ["O", "2a", 0, 0, 0], ["O", "4e", 0.1198, 0.2045, 0.2567], ["O", "4e", 0.2958, 0.5504, 0.1301], ["O", "4e", 0.3779, 0.684, 0.5412]], "relaxed_in": "r²SCAN", "starting_structure": "a calculated one from the Open Quantum Materials Database"}, "ground_state": {"method": "r²SCAN", "program": "dft", "energy_above_hull_meV_per_atom": 0, "magnetic_order": "none"}, "run_times": {"this_property": ["HSE06 single point (22 atoms, 12 k-points): 37 s on 16 vCPUs (Intel Xeon).", "HSE06 DFPT permittivity and Born charges with their ground state (22 atoms, 12 k-points, further k-points of its own for the field's response): 86 s on 16 vCPUs (Intel Xeon).", "Together these used 33 vCPU-minutes."]}}